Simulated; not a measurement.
{"formula": "NaCu2SnF8", "space_group": "Cmmm", "property": "band gap", "method": {"name": "HSE06, without phonons or spin–orbit coupling", "program": "dft", "known_error": "In our tests on 44 magnetic insulators of 3d metals, HSE06 missed the measured gap, mostly an edge of absorption, by 0.7 eV on average, and was usually too wide."}, "notes": ["The least direct gap is taken within one spin.", "HSE06 with spin–orbit coupling isn't set up here for magnets.", "Spin–orbit coupling, which is left out, may change this gap.", "Coordinates of k are in the reciprocal axes of the conventional cell.", "The remaining notes are on the crystal's structure and ground state.", "Without a U, r²SCAN can turn an insulating oxide or halide with moments into a metal.", "r²SCAN can give a metal moments that are too large, or that the real one lacks, and can choose the wrong order."], "caution": "The crystal's structure or ground state is in some doubt; see the notes after the results.", "values": {"band_gap_eV": 0.32, "gap_type": "indirect", "valence_top_at": "zone-boundary point k = (0, 0, 0.5)", "conduction_bottom_at": "zone-boundary point k = (0.5, 0.5, 0.5)", "least_direct_gap_eV": 0.36, "least_direct_gap_at": "zone-boundary point k = (0.5, 0.5, 0.5)", "band_gap_with_spin_orbit_eV": null, "sizes_of_the_largest_moments_within_atomic_spheres_μB": {"Cu": 0.43}}, "structure": {"cell": {"a": 6.738, "b": 7.234, "c": 6.522}, "sites": [["Na", "2a", 0, 0, 0], ["Cu", "4l", 0, 0.5, 0.2368], ["Sn", "2d", 0, 0, 0.5], ["F", "4g", 0.3168, 0, 0], ["F", "4h", 0.3033, 0, 0.5], ["F", "8n", 0, 0.1884, 0.2839]], "relaxed_in": "r²SCAN", "starting_structure": "a calculated one from the Alexandria database"}, "ground_state": {"method": "r²SCAN", "program": "dft", "energy_above_hull_meV_per_atom": 78, "band_gap_eV": 0.0, "band_gap_with_spin_orbit_eV": 0.0, "magnetic_order": "ferromagnetic", "kind_of_order_is_decided_in_this_method": false}, "notes_on_the_results": {"notes": ["Both edges belong to the minority spin.", "The remaining notes are on the crystal's structure and ground state.", "The magnetic order is undecided, since the lowest states are too close to rank with confidence.", "The ground state's Fermi level lies about 0.2 eV above a gap of about 0.5 eV, with 1 electron between them for every 12 atoms, and about 0.3 eV below a gap of about 0.4 eV, with 1 hole between them for every 12 atoms."]}, "run_times": {"this_property": ["HSE06 single point with band energies, 3 runs (12 atoms, 108 k-points, spin-polarised): from 60 s (bands at 6 k-points) to 63 s (bands at 5 k-points) on 16 vCPUs, summing to 3.0 min.", "PBEsol+U single point, 2 runs (12 atoms, 3×3×3 k-mesh, spin-polarised): 8 to 9 s each on 4 vCPUs (Intel Xeon).", "PBEsol+U search for the lowest filling of the orbitals (12 atoms, 3×3×3 k-mesh, spin-polarised, light settings): 9 s on 4 vCPUs (Intel Xeon).", "Together these used 51 vCPU-minutes."]}}